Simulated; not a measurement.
{"formula": "Tl3Sc2SbS6", "space_group": "C2/m", "property": "band gap under pressure", "method": {"name": "r²SCAN, from cells of slightly less and more volume with the shape and atoms relaxed, at 0 K", "program": "dft", "known_error": "In our tests of r²SCAN on nine mostly stiff crystals without moments, the gap's dE/d ln V was on average 1.0 eV from the measured one and its dE/dP 7 meV per GPa, though a soft crystal's error per GPa can be many times that."}, "notes": ["The slopes leave out spin–orbit coupling, which can change them.", "The remaining notes are on the crystal's structure and ground state.", "With spin–orbit coupling a gap in r²SCAN is usually too narrow, so it needn't be nearer the real one than the gap without."], "caution": "Some of these results are doubtful; see the notes after them.", "structure": {"cell": {"a": 6.718, "b": 11.629, "c": 7.763, "beta": 106.75}, "sites": [["Tl", "2a", 0, 0, 0], ["Tl", "4g", 0, 0.3357, 0], ["Sc", "4h", 0, 0.1667, 0.5], ["Sb", "2d", 0, 0.5, 0.5], ["S", "4i", 0.2171, 0, 0.6905], ["S", "8j", 0.2373, 0.3267, 0.6922]], "relaxed_in": "r²SCAN", "starting_structure": "a calculated one from the Alexandria database"}, "values": {"gap_slope_with_pressure_meV_per_GPa": -36.5, "gap_slope_with_log_volume_eV": 1.94, "least_direct_gap_slope_with_log_volume_eV": 0.78, "hydrostatic_bulk_modulus_GPa": 53.2}, "ground_state": {"method": "r²SCAN", "program": "dft", "energy_above_hull_meV_per_atom": 15, "band_gap_eV": 0.91, "band_gap_with_spin_orbit_eV": 0.77, "magnetic_order": "none"}, "notes_on_the_results": {"notes": ["With 2% less and more volume (steps of 0.02 in ln V), and the shape and atoms relaxed, the pressure changes by +1.11 and −1.02 GPa, which is a bulk modulus of 53.2 GPa. Each 1% of volume changes a by 0.33%, b by 0.33% and c by 0.34%, and the angles too.", "The r²SCAN gap changes by −40 meV when squeezed and by +37 meV when stretched, so dE/d ln V is 1.94 eV and dE/dP is −36.5 meV per GPa.", "The least direct gap changes by −16 meV when squeezed and by +15 meV when stretched, so its dE/d ln V is 0.78 eV and its dE/dP is −14.7 meV per GPa.", "A slope of under 1 eV in the volume is within the method's error, so even its sign is unsure.", "The remaining notes are on the crystal's structure and ground state.", "Without spin–orbit coupling, a narrow gap in r²SCAN of a compound of Sb, Te, Hg or Tl can be too wide as well as too narrow."]}, "run_times": {"this_property": ["r²SCAN relaxation in a fixed cell, 7 runs (12 atoms, 180 k-points): from 10 s (1 step) to 25 s (2 steps) on 16 vCPUs (Intel Xeon), summing to 2.2 min.", "r²SCAN single point with band energies, 3 runs (12 atoms, bands at 62 k-points): from 8 s to 13 s (both of those: 32 k-points) on 16 vCPUs (Intel Xeon), summing to 34 s.", "Together these used 45 vCPU-minutes."]}}